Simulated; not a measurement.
{"series": "C on Ga in GaAs", "what_changes": "the dopant's concentration, and with it the shape of its ordered array", "about": "These values are gathered from the members' own records, and the series may have further members that aren't given here. A pair of members is compared in the methods that have both. The methods disagree on it if two put it in opposite orders, each by more than any stated margin, and it's otherwise too close to tell if one is within that margin. Signs are counted likewise. A percentage is null where the mean size is within the margin. Agreement between methods doesn't show that they're right.", "quantities": [{"quantity": "free electrons for each dopant, with holes negative", "methods_and_checks": ["Plane-wave PAW calculations in VASP 6.6.1 (our patched build) of ordered supercells with the undoped lattice, on r²SCAN's structures (with rVV10 in a layered host), with no spin–orbit coupling. Our own script unfolds their bands onto the host's."], "members": [{"member": "1.56% of the Ga sites (3.4×10²⁰ cm⁻³)", "note": "In r²SCAN its carriers are neither clearly free nor clearly bound. In r²SCAN, TASK and LAK a band edge isn't well defined.", "TASK": 0.0, "LAK": 0.0}, {"member": "3.12% of the Ga sites (6.9×10²⁰ cm⁻³)", "note": "In HSE06 and r²SCAN its carriers are neither clearly free nor clearly bound. In HSE06, r²SCAN, TASK and LAK a band edge isn't well defined.", "TASK": 0.0, "LAK": 0.0}, {"member": "3.7% of the Ga sites (8.1×10²⁰ cm⁻³)", "note": "In HSE06 its carriers are neither clearly free nor clearly bound. In HSE06, r²SCAN, TASK and LAK a band edge isn't well defined.", "r²SCAN": 0.0, "TASK": 0.0, "LAK": 0.0}, {"member": "6.25% of the Ga sites (1.4×10²¹ cm⁻³)", "note": "In HSE06, r²SCAN, TASK and LAK its carriers are neither clearly free nor clearly bound. In HSE06, r²SCAN, TASK and LAK a band edge isn't well defined."}], "agreement": {"margin": 0.15, "all methods": {"on_each_member's_sign": {"agree": 0, "disagree": 0, "too_close_to_tell": 3}, "on_each_pair's_order": {"agree": 0, "disagree": 0, "too_close_to_tell": 3}}, "LAK against TASK": {"on_each_member's_sign": {"agree": 0, "disagree": 0, "too_close_to_tell": 3}, "on_each_pair's_order": {"agree": 0, "disagree": 0, "too_close_to_tell": 3}, "mean_difference": 0.0, "mean_absolute_difference_as_percent_of_the_mean_size": null, "mean_absolute_difference_in_changes_between_members_as_percent_of_their_mean_size": null}}}, {"quantity": "the lattice's mean linear strain over the dopants' density, in Å³", "methods_and_checks": ["r²SCAN in VASP 6.6.1 (our patched build): the stress of an ordered supercell, relaxed at the undoped lattice, over the host's stiffness. Against measured lattices, for 17 dopants in Si, Ge, diamond, GaAs, GaSb and two oxides, the median error in the strain over the dopants' density was 0.25 Å³, or 9%, with every sign right, which passed our check. In those oxides, Nb's in SrTiO₃ was 1% too large, and Sn's in In₂O₃ 37% too small. It has no layered host."], "members": [{"member": "1.56% of the Ga sites (3.4×10²⁰ cm⁻³)", "note": "In r²SCAN its carriers are neither clearly free nor clearly bound. In r²SCAN, TASK and LAK a band edge isn't well defined.", "r²SCAN": -6.11}, {"member": "3.12% of the Ga sites (6.9×10²⁰ cm⁻³)", "note": "In HSE06 and r²SCAN its carriers are neither clearly free nor clearly bound. In HSE06, r²SCAN, TASK and LAK a band edge isn't well defined.", "r²SCAN": -6.16}, {"member": "3.7% of the Ga sites (8.1×10²⁰ cm⁻³)", "note": "In HSE06 its carriers are neither clearly free nor clearly bound. In HSE06, r²SCAN, TASK and LAK a band edge isn't well defined.", "r²SCAN": -6.08}, {"member": "6.25% of the Ga sites (1.4×10²¹ cm⁻³)", "note": "In HSE06, r²SCAN, TASK and LAK its carriers are neither clearly free nor clearly bound. In HSE06, r²SCAN, TASK and LAK a band edge isn't well defined.", "r²SCAN": -6.09}]}]}